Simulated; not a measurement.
{"formula": "LaNi2Pt3", "space_group": "P6/mmm", "property": "Bader charges", "method": {"name": "r²SCAN, with Bader's analysis of the density", "program": "our DFT code", "known_error": "In our tests on over 100 crystals, our DFT code's and VASP's mean charges of an element differed by 0.01 e in the median, and by about 0.3 e at most, in perchlorates, where our DFT code's match a calculation with all the electrons."}, "notes": ["A Bader charge is not an oxidation state: in a salt it's usually smaller, and in an alloy it also counts how the atoms share the space.", "Our own script averages the atoms' charges, and gives any maximum of the density on a bond between two like atoms of a non-metal or metalloid to those atoms.", "Electrons between the atoms, as in an electride, count as an atom's unless the density has a maximum there.", "The values leave out spin–orbit coupling."], "caution": "The crystal's structure or ground state is in some doubt; see the notes after the results.", "values": {"mean_charges_e": {"La": 1.71, "Ni": 0.12, "Pt": -0.65}, "mean_basin_volumes_Å3": {"La": 19.9, "Ni": 11.7, "Pt": 19.2}}, "structure": {"cell": {"a": 5.365, "c": 4.05}, "sites": [["La", "1a", 0, 0, 0], ["Ni", "2c", "1/3", "2/3", 0], ["Pt", "3g", 0.5, 0, 0.5]], "relaxed_in": "r²SCAN", "starting_structure": "a calculated one from the Open Quantum Materials Database"}, "ground_state": {"method": "r²SCAN", "program": "our DFT code", "energy_above_hull_meV_per_atom": 0, "magnetic_order": "antiferromagnetic", "kind_of_order_is_decided_in_this_method": false}, "notes_on_the_results": {"notes": ["The remaining notes are on the crystal's structure and ground state.", "The magnetic order is undecided, since the lowest states are too close to rank with confidence. DFT often gives a metal weak moments that the real one lacks, so this one's may not be real.", "The moments vanish in a run with spin–orbit coupling, so the magnetic order that is given may exist only without it."]}, "run_times": {"this_property": ["Our DFT code, r²SCAN single point with Bader charges (12 atoms, 486 k-points, spin-polarised): 24 s on 16 vCPUs (AMD EPYC)."]}}